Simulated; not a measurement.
{"formula": "Sc4MgFe", "space_group": "F-43m", "property": "magnetic ground state among collinear orders", "method": {"name": "r²SCAN", "program": "dft", "known_error": "On metals of V to Ni other than oxides and halides in our tests, it told rightly whether a magnet has a net moment or is an antiferromagnet in 82 of 96, made strong magnets' net moments 14% too large on average, and gave moments to 13 of 22 that have no magnetic order. Its competing phases and elements may have used any of our builds. Put on one zero, their energies agreed within 0.13 meV per atom in nine of ten, but about one magnetic run in fifty ended in another state."}, "notes": ["The moments are spins alone, and a site's is that within a sphere whose radius is about 0.4 of its atom's shortest bond.", "A label such as Sc1 counts that element's sites, in the structure's order.", "Moments that are too large can reverse the polarisation's sign, as they do in iron.", "r²SCAN puts the magnetic metals Cr, Fe and Co too low in energy beside many of their compounds, so one that has been made can seem unstable, most of all where that element is among its competing phases.", "In our tests r²SCAN made most magnetic metals' net moments too large, a few by over half. A weak moment can be several times too large, and even a large one may not be real."], "caution": "Some of these results are doubtful; see the notes after them.", "structure": {"cell": {"a": 12.828}, "sites": [["Sc", "16e", 0.0959, 0.0959, 0.0959], ["Sc", "24f", 0.3076, 0, 0], ["Sc", "24g", 0.5654, 0.25, 0.25], ["Mg", "16e", 0.3315, 0.3315, 0.3315], ["Fe", "16e", 0.8899, 0.8899, 0.8899]], "relaxed_in": "r²SCAN", "starting_structure": "a guess, made by putting other elements into a known structure and scaling its cell"}, "values": {"magnetic_order": "ferrimagnetic", "kind_of_order_is_decided_in_this_method": true, "net_moment_μB_per_formula_unit": 0.41, "magnetisation_T": 0.036, "site_moments_μB": {"Sc1": -0.18, "Sc2": -0.16, "Sc3": -0.28, "Fe": 2.07}, "spin_polarisation_at_fermi_level_percent": -8, "list_of_orders": [{"order": "parallel spins on Fe", "energy_meV_per_magnetic_atom": 0}, {"order": "spins opposed in half of the Fe–Fe pairs at 4.00 Å and none at 5.07 Å", "energy_meV_per_magnetic_atom": 11.0}, {"order": "spins opposed in 2/3 of the Fe–Fe pairs at 4.00 Å and none at 5.07 Å", "energy_meV_per_magnetic_atom": 27}, {"order": "spins opposed in none of the Fe–Fe pairs at 4.00 Å and 2/3 at 5.07 Å", "energy_meV_per_magnetic_atom": 59}]}, "ground_state": {"method": "r²SCAN", "program": "dft", "energy_above_hull_meV_per_atom": 100}, "notes_on_the_results": {"notes": ["By their coarse meshes of k-points, the list's energies can be several meV off.", "The polarisation is averaged over about 0.1 eV, and is negative since it favours the minority spin.", "The sites' moments are largely cancelled by an opposed spin that is spread over the other atoms and between them.", "This is the lowest state found from ten collinear starts. The list's distances and energies, per Fe, are from rougher runs with fewer k-points, on the structure relaxed from parallel spins. With the two compared states relaxed and with the full k-points, the best other state whose large spins aren't parallel lies 5.1 meV per Fe higher. The list leaves out further states, from +66 up."]}}